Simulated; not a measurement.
{"material": "amorphous Mg₀.₈In₀.₂O₁.₁ on 4H-SiC", "family": "amorphous insulators on GaN and silicon carbide", "design": {"channel": "4H-SiC", "host": "Mg", "guest": "In", "share": 0.2, "nitrogen": 0}, "what": "one cell of amorphous Mg₀.₈In₀.₂O₁.₁", "formula": "In12Mg48O66", "method": "Quenched from the melt with the learned potential PET-MAD, which also gave the vibrations, and relaxed with its cell in r²SCAN (our DFT code). The gap with vibrations is from one snapshot, so its difference from the gap at rest is noisy. A gap is at Γ. It passes over one filled level for every 20 anions, and up to as many empty ones that are spread over fewer than ten atoms. The optical permittivity is from r²SCAN in VASP.", "check_against_measurements": {"summary": "Barriers for holes were compared with 18 photoemission values from three groups, mostly of simple oxides on GaN. A change of insulator within one group's values was 0.63 eV off, against 1.03 eV for predicting no change, but among the metal oxides alone it was hardly better than predicting no change. Barriers for electrons failed the same check (1.6 eV off, no better than no change), and oxynitrides, the interface's own dipole and the other properties are unchecked.", "properties": {"barrier for holes": {"bar": "missed, with an error in a change of 0.63 eV, where 0.5 was allowed and predicting no change gives 1.03", "least_change_taken_as_resolved": "0.65 eV"}}, "failed": {"barrier for electrons": "an error in a change of 1.63 eV, against a bar of 0.50 and 1.60 for predicting no change"}}, "known_limit": "Against 12 measured cases on GaN and SiC, ten of this method's conduction edges were within about 0.8 eV, as often high as low. MgO's was about 3 eV too low, and that of an oxide of Al and Ti 1.5 eV too high. So a change in the barrier for electrons between insulators was no better than predicting none.", "caveats": ["By our own rule, a cell is partly crystallised if its cations' strongest Bragg peak is over half a perfect crystal's. Glassy ones have 0.15 to 0.4 of it, and some lie between.", "The hybrid's gaps of these glasses can miss those of real films by about 2 eV either way. Silica's is 9.9 eV against a measured 8.9 (Afanas'ev and Stesmans, 2000), and MgO's barriers on GaN are 2.3 eV for holes and 0.1 for electrons, against a measured 1.2 and 2.8 (Supardan and colleagues, 2019)."], "quench_ps": 14.1, "partly_crystallised": false, "density_g_cm3": 4.005, "optical_permittivity_zz": 3.272, "gap_ev": {"r2scan": 2.666, "hse06": 3.63, "dielectric_dependent_pbe0": 4.882, "dielectric_dependent_pbe0_with_vibrations": 4.725}, "cations": {"In": {"anions_around": 5.333, "median_bond_angstrom": 2.16}, "Mg": {"anions_around": 4.854, "median_bond_angstrom": 2.034}}, "largest_force_left_ev_angstrom": 0.032, "structure_from_learned_potential": {"lattice_angstrom": [[11.524, 0.0, 0.0], [0.0, 11.524, 0.0], [0.0, 0.0, 11.524]], "sites_fractional": [["Mg", 0.9387, 0.721, 0.8506], ["O", 0.5242, 0.0749, 0.4176], ["O", 0.57, 0.5431, 0.0302], ["O", 0.567, 0.5231, 0.7824], ["O", 0.339, 0.9056, 0.9873], ["O", 0.7037, 0.7442, 0.6221], ["O", 0.9082, 0.3257, 0.4599], ["Mg", 0.4372, 0.4453, 0.0921], ["O", 0.2661, 0.2026, 0.8163], ["Mg", 0.9375, 0.4514, 0.9929], ["O", 0.0455, 0.253, 0.7127], ["O", 0.5017, 0.0904, 0.8865], ["O", 0.5438, 0.3567, 0.459], ["O", 0.6952, 0.9528, 0.9157], ["Mg", 0.5332, 0.6667, 0.9108], ["O", 0.9689, 0.5174, 0.1474], ["Mg", 0.7473, 0.8187, 0.0222], ["Mg", 0.2573, 0.1066, 0.4952], ["Mg", 0.4862, 0.981, 0.5583], ["Mg", 0.1395, 0.4949, 0.1573], ["O", 0.6495, 0.2764, 0.823], ["Mg", 0.3281, 0.6013, 0.3167], ["Mg", 0.3361, 0.8085, 0.8533], ["In", 0.9739, 0.9423, 0.1651], ["Mg", 0.4567, 0.1521, 0.2781], ["Mg", 0.2241, 0.3104, 0.6918], ["Mg", 0.254, 0.0488, 0.7297], ["Mg", 0.4347, 0.2214, 0.7963], ["O", 0.7791, 0.442, 0.9389], ["In", 0.96, 0.0955, 0.6754], ["In", 0.1974, 0.5878, 0.9329], ["Mg", 0.4204, 0.4408, 0.5314], ["Mg", 0.7248, 0.3232, 0.4649], ["O", 0.122, 0.0265, 0.6105], ["Mg", 0.0888, 0.1962, 0.8699], ["Mg", 0.0426, 0.9724, 0.4565], ["In", 0.5381, 0.1959, 0.0344], ["O", 0.7284, 0.1687, 0.3475], ["O", 0.2946, 0.8731, 0.7017], ["O", 0.959, 0.7915, 0.2616], ["Mg", 0.9584, 0.9648, 0.8961], ["O", 0.9329, 0.8738, 0.7487], ["In", 0.6672, 0.0998, 0.7751], ["O", 0.3798, 0.7614, 0.2543], ["Mg", 0.6525, 0.0224, 0.2819], ["O", 0.9141, 0.5812, 0.3925], ["In", 0.5461, 0.6862, 0.1859], ["O", 0.7398, 0.7004, 0.8782], ["O", 0.7438, 0.454, 0.6004], ["O", 0.383, 0.1026, 0.6175], ["Mg", 0.6666, 0.8466, 0.7679], ["Mg", 0.3124, 0.8253, 0.4029], ["O", 0.1889, 0.1915, 0.0345], ["In", 0.2683, 0.8079, 0.1239], ["In", 0.7276, 0.5902, 0.723], ["O", 0.199, 0.2672, 0.5256], ["O", 0.7177, 0.9154, 0.4017], ["O", 0.9356, 0.8212, 0.9989], ["Mg", 0.214, 0.0285, 0.9936], ["Mg", 0.0598, 0.5473, 0.7422], ["O", 0.118, 0.0181, 0.8516], ["Mg", 0.8719, 0.7836, 0.6135], ["Mg", 0.0342, 0.7111, 0.391], ["Mg", 0.3897, 0.4973, 0.772], ["O", 0.1151, 0.3606, 0.2566], ["O", 0.8515, 0.114, 0.8202], ["O", 0.5669, 0.7868, 0.0426], ["Mg", 0.2709, 0.3233, 0.9503], ["Mg", 0.8991, 0.166, 0.3672], ["In", 0.9451, 0.4172, 0.3034], ["Mg", 0.6216, 0.358, 0.675], ["O", 0.9499, 0.0669, 0.0394], ["O", 0.3039, 0.465, 0.4125], ["O", 0.6569, 0.6971, 0.3306], ["Mg", 0.5177, 0.9466, 0.9963], ["Mg", 0.2344, 0.3195, 0.3672], ["O", 0.0236, 0.0654, 0.3011], ["O", 0.362, 0.6421, 0.8848], ["In", 0.0343, 0.2205, 0.1195], ["O", 0.5274, 0.0512, 0.1501], ["Mg", 0.7337, 0.5833, 0.0115], ["O", 0.222, 0.444, 0.8082], ["O", 0.5174, 0.2981, 0.1894], ["Mg", 0.777, 0.0548, 0.0341], ["Mg", 0.716, 0.0605, 0.5026], ["O", 0.6633, 0.2058, 0.5965], ["O", 0.2168, 0.9584, 0.4094], ["Mg", 0.7294, 0.273, 0.2073], ["O", 0.0127, 0.5729, 0.9124], ["Mg", 0.1933, 0.0519, 0.2725], ["O", 0.77, 0.9414, 0.1615], ["O", 0.4597, 0.5368, 0.2381], ["Mg", 0.6069, 0.4156, 0.9133], ["O", 0.2052, 0.6846, 0.4073], ["O", 0.357, 0.578, 0.6172], ["Mg", 0.5017, 0.2064, 0.5315], ["Mg", 0.7833, 0.8169, 0.2775], ["O", 0.5056, 0.7951, 0.7954], ["O", 0.4604, 0.821, 0.4984], ["O", 0.2661, 0.4576, 0.0567], ["O", 0.9817, 0.297, 0.9599], ["O", 0.6365, 0.9742, 0.6488], ["O", 0.1574, 0.668, 0.1066], ["O", 0.7831, 0.6801, 0.1381], ["Mg", 0.0431, 0.3184, 0.5581], ["Mg", 0.775, 0.5848, 0.2866], ["O", 0.134, 0.7044, 0.783], ["Mg", 0.2093, 0.5574, 0.5213], ["In", 0.1099, 0.8496, 0.6796], ["O", 0.1633, 0.9514, 0.1398], ["In", 0.4182, 0.7393, 0.6502], ["O", 0.4327, 0.3455, 0.6746], ["O", 0.9068, 0.6265, 0.6905], ["O", 0.7276, 0.4238, 0.2958], ["Mg", 0.6316, 0.7897, 0.4721], ["O", 0.447, 0.3357, 0.9467], ["O", 0.7189, 0.2106, 0.0471], ["Mg", 0.5561, 0.4173, 0.3053], ["O", 0.8978, 0.2636, 0.219], ["Mg", 0.8124, 0.2719, 0.9068], ["Mg", 0.9678, 0.6893, 0.1143], ["O", 0.2987, 0.1702, 0.3269], ["O", 0.0113, 0.8145, 0.5228], ["Mg", 0.8996, 0.5113, 0.5497], ["O", 0.071, 0.485, 0.5848], ["O", 0.8954, 0.0653, 0.5136]]}, "structure_after_r2scan": {"lattice_angstrom": [[10.795, -0.04, -0.057], [-0.04, 11.811, -0.43], [-0.057, -0.43, 11.724]], "sites_fractional": [["Mg", 0.9408, 0.72, 0.8582], ["O", 0.5444, 0.069, 0.442], ["O", 0.5791, 0.5287, 0.0226], ["O", 0.5784, 0.5104, 0.7867], ["O", 0.328, 0.8812, 0.9773], ["O", 0.6915, 0.7439, 0.6157], ["O", 0.9108, 0.3309, 0.4337], ["Mg", 0.4373, 0.436, 0.0815], ["O", 0.2496, 0.2067, 0.8087], ["Mg", 0.9722, 0.4318, 0.9852], ["O", 0.0266, 0.2833, 0.6884], ["O", 0.4668, 0.0693, 0.8855], ["O", 0.5225, 0.3288, 0.4383], ["O", 0.702, 0.9491, 0.9253], ["Mg", 0.5471, 0.6547, 0.9079], ["O", 0.9801, 0.5173, 0.1424], ["Mg", 0.7492, 0.8058, 0.0262], ["Mg", 0.264, 0.1212, 0.5071], ["Mg", 0.4937, 0.9842, 0.577], ["Mg", 0.1575, 0.4963, 0.1724], ["O", 0.6191, 0.2596, 0.7928], ["Mg", 0.3444, 0.6251, 0.3225], ["Mg", 0.2817, 0.7824, 0.8465], ["In", 0.9697, 0.9447, 0.1593], ["Mg", 0.4983, 0.1795, 0.3112], ["Mg", 0.2208, 0.3177, 0.6962], ["Mg", 0.2819, 0.0454, 0.7439], ["Mg", 0.4351, 0.228, 0.7941], ["O", 0.7993, 0.4005, 0.9548], ["In", 0.8645, 0.1971, 0.6553], ["In", 0.2039, 0.569, 0.9421], ["Mg", 0.3969, 0.4173, 0.5288], ["Mg", 0.7162, 0.3351, 0.4459], ["O", 0.1268, 0.047, 0.6417], ["Mg", 0.0668, 0.1634, 0.8102], ["Mg", 0.0416, 0.9871, 0.4984], ["In", 0.465, 0.1709, 0.0529], ["O", 0.7143, 0.1742, 0.3124], ["O", 0.3005, 0.8732, 0.7118], ["O", 0.9713, 0.7999, 0.2622], ["Mg", 0.9218, 0.9728, 0.9003], ["O", 0.8918, 0.8607, 0.7644], ["In", 0.6608, 0.098, 0.8311], ["O", 0.3918, 0.7765, 0.2639], ["Mg", 0.6447, 0.0068, 0.2958], ["O", 0.9177, 0.588, 0.3843], ["In", 0.5572, 0.677, 0.1688], ["O", 0.7518, 0.6781, 0.8869], ["O", 0.7337, 0.4622, 0.5828], ["O", 0.3951, 0.1115, 0.6319], ["Mg", 0.6958, 0.8602, 0.7607], ["Mg", 0.3077, 0.8424, 0.4107], ["O", 0.2502, 0.1635, 0.0674], ["In", 0.2846, 0.8066, 0.1254], ["In", 0.7196, 0.5989, 0.7135], ["O", 0.2259, 0.2922, 0.5236], ["O", 0.7268, 0.9092, 0.4099], ["O", 0.9392, 0.8201, 0.0097], ["Mg", 0.2135, 0.0096, 0.9993], ["Mg", 0.0683, 0.5571, 0.7326], ["O", 0.1076, 0.0025, 0.8633], ["Mg", 0.8725, 0.7726, 0.6162], ["Mg", 0.0344, 0.7276, 0.3952], ["Mg", 0.3924, 0.5053, 0.7592], ["O", 0.1221, 0.3548, 0.2506], ["O", 0.8666, 0.1316, 0.8189], ["O", 0.5623, 0.7799, 0.0379], ["Mg", 0.2418, 0.2921, 0.9599], ["Mg", 0.8901, 0.1697, 0.3563], ["In", 0.9364, 0.4156, 0.2809], ["Mg", 0.6244, 0.3714, 0.6801], ["O", 0.9177, 0.0736, 0.0455], ["O", 0.3178, 0.4765, 0.3937], ["O", 0.6519, 0.6957, 0.3278], ["Mg", 0.5061, 0.9064, 0.9418], ["Mg", 0.2528, 0.3185, 0.3556], ["O", 0.0296, 0.1006, 0.2705], ["O", 0.3634, 0.6394, 0.8795], ["In", 0.0596, 0.2079, 0.1308], ["O", 0.5396, 0.0579, 0.1655], ["Mg", 0.758, 0.5583, 0.0024], ["O", 0.2152, 0.4637, 0.7845], ["O", 0.5069, 0.3047, 0.1876], ["Mg", 0.7192, 0.0483, 0.0784], ["Mg", 0.7194, 0.0484, 0.5125], ["O", 0.6975, 0.2291, 0.576], ["O", 0.2062, 0.9761, 0.4202], ["Mg", 0.7011, 0.2815, 0.1856], ["O", 0.0105, 0.5684, 0.909], ["Mg", 0.2073, 0.0527, 0.2785], ["O", 0.7638, 0.9266, 0.174], ["O", 0.4502, 0.5435, 0.219], ["Mg", 0.62, 0.3719, 0.9256], ["O", 0.2117, 0.6974, 0.4126], ["O", 0.3724, 0.5823, 0.6106], ["Mg", 0.513, 0.2067, 0.5489], ["Mg", 0.7892, 0.8102, 0.2813], ["O", 0.5322, 0.7912, 0.802], ["O", 0.4582, 0.8304, 0.509], ["O", 0.2543, 0.4406, 0.0468], ["O", 0.0458, 0.2774, 0.9634], ["O", 0.6527, 0.9958, 0.6685], ["O", 0.1751, 0.6608, 0.1126], ["O", 0.7809, 0.6706, 0.1375], ["Mg", 0.0546, 0.3373, 0.5359], ["Mg", 0.7708, 0.5833, 0.2826], ["O", 0.119, 0.7264, 0.7904], ["Mg", 0.2182, 0.5728, 0.511], ["In", 0.0928, 0.8813, 0.7072], ["O", 0.1688, 0.9458, 0.1469], ["In", 0.4336, 0.7465, 0.6551], ["O", 0.4309, 0.3476, 0.6706], ["O", 0.9066, 0.626, 0.6806], ["O", 0.7148, 0.428, 0.2962], ["Mg", 0.628, 0.788, 0.4663], ["O", 0.4392, 0.3149, 0.9518], ["O", 0.6774, 0.1957, 0.0193], ["Mg", 0.5245, 0.4279, 0.3086], ["O", 0.8832, 0.2837, 0.1603], ["Mg", 0.8539, 0.234, 0.979], ["Mg", 0.9805, 0.688, 0.1191], ["O", 0.3197, 0.1681, 0.3418], ["O", 0.0095, 0.8292, 0.5365], ["Mg", 0.8988, 0.521, 0.5336], ["O", 0.0769, 0.499, 0.5684], ["O", 0.8985, 0.0916, 0.5039]]}, "run_times": ["r²SCAN and HSE06 on the channel's crystal in our DFT code (8 atoms): 8 s on 16 vCPUs (Intel Xeon).", "melt, quench and vibrations of the glass with PET-MAD, 6 runs (126 atoms): 3,354 to 9,515 s each on 4 vCPUs (AMD EPYC).", "r²SCAN relaxation of the glass in our DFT code, 6 runs (126 atoms): 124 to 607 s each on 16 vCPUs (AMD EPYC, Intel Xeon).", "levels of the glass in our DFT code, once with HSE06 and twice with dielectric-dependent PBE0, 6 runs (126 atoms): 313 to 663 s each on 16 vCPUs (AMD EPYC, Intel Xeon).", "melt and quench of the insulator on the channel with PET-MAD, 10 runs (306 atoms): 791 to 1,915 s each on 16 vCPUs (AMD EPYC, Intel Xeon).", "r²SCAN relaxation of the stack in our DFT code, 10 runs (402 atoms): 242 to 2,061 s each on 16 vCPUs (AMD EPYC, Intel Xeon)."]}